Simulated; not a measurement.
{"material": "amorphous SiO₂/largely crystalline HfO₂ with an oxide layer of 50% Ca and 50% Sn", "family": "dipole layers between amorphous silica and largely crystalline hafnia", "design": {"dopant": "Sn", "codopant": "Ca", "share": 50}, "added_cations_1e14_per_cm2": {"Ca": 3.63, "Sn": 3.63}, "method": "Learned potentials made this structure. NEP89 quenched the two films, and PET-MAD relaxed them, and then, with every mass set to 25 u, melted the middle of the stack at 5000 K, held it at 3200 K for 4.5 ps, cooled it to 1400 K in 9 ps and then to 100 K, and relaxed it. r²SCAN at 500 eV (PAW, Γ point, dipole correction) then relaxed it for up to 12 steps, towards 0.12 eV/Å. Atoms tagged 0 stayed where the potentials put them, and those tagged 2 moved as one body. The undoped stacks' and crystalline oxides' values were calculated beforehand in the DFT code, with the same PAW files. A threshold shift is the vacuum step of a blank, which is the same stack with a layer of HfO₂, less this stack's.", "check_against_measurements": "This method missed its check: for six elements, differences between mean shifts were 0.32 V off, where 0.25 was allowed and predicting no change gives 0.44. That supports a large change's direction, and not its size. The other quantities are unchecked. No measured shift was compared for Ca. No measured shift was compared for Sn.", "limits": "There is no silicon channel, gate metal or fixed charge, and the layer was put at the interface by hand. The potentials have no explicit long-range electrostatics. PET-MAD's energies favour large dipoles more than r²SCAN's do, so it probably exaggerates differences between layers. The slab's free faces can set its gap. The melt's height is fixed by an assumed volume for each oxide, which the added thickness mostly repeats.", "note": "This is one small glass. Its step scatters from glass to glass by 0.6 to 1.2 V, depending on the layer, so only the mean of many is a prediction. A state's shares are as the DFT code divides it among the atoms, and another division would give other shares.", "zero_of_the_shifts": "The blank only adds HfO₂ to HfO₂, which should shift nothing, yet its vacuum step lies 0.26 ± 0.05 V from that of the stack with no layer, for an unknown cause. So the zero of these shifts is unsure by about that much, and those from the blank were mostly more negative than the measured ones.", "threshold_shift_of_all_cells_V": {"mean": -0.522, "standard_error": 0.074, "cells": 123, "mean_from_the_stack_with_no_layer": -0.273}, "r2SCAN": {"vacuum_step_hafnia_less_silica_eV": -0.228, "slab_gap_eV": 2.616, "highest_filled_state_shares": {"O": 0.96, "Si": 0.0, "Hf": 0.04, "Sn": 0.0, "Ca": 0.0}, "lowest_empty_state_shares": {"O": 0.6, "Si": 0.03, "Hf": 0.04, "Sn": 0.32, "Ca": 0.02}, "threshold_shift_V": -1.394, "largest_force_left_eV_per_angstrom": 0.109, "dopants": {"Ca": {"effective_coordination_number": 5.29, "oxygen_bond_angstrom": 2.382, "share_of_its_oxygens_on_Si": 0.36, "share_of_its_oxygens_on_Hf": 0.55}, "Sn": {"effective_coordination_number": 4.95, "oxygen_bond_angstrom": 2.036, "share_of_its_oxygens_on_Si": 0.17, "share_of_its_oxygens_on_Hf": 0.72}}, "Si_O_Si_bridges": 45, "oxygens_on_one_Si": 6, "O_O_bonds": 0}, "structure_from_the_learned_potentials": {"cell_angstrom": [10.5, 10.5, 29.0], "elements": "O Si O Si O O O Si Si Si Si O O O O O O O Si O O O O O O O O Si Si O O O Si Si Si Si O O O O O Si O Si Si O O Si O O O Si Si Si O O Si O O O O O O O O O O Si Si O O Si O O O O Hf O Hf O Hf O O O O O O O Hf O O O O Hf O Hf Hf Hf Hf Hf O O O O O O O O Hf Hf O O O O O O O O Hf Hf O O Hf O Hf O O Hf O Hf O Hf O O Hf O Hf O Hf Hf O Hf O O Sn Ca O O O Ca O O Sn O O O Sn Sn O O Ca O O Ca", "tags": "11100011011101111000110011011101001011001111000111100000000100000100000112211211111112122112122122112222121111211122211212222222211211212212112211111111111111111111", "positions_angstrom": [[8.469, 5.899, 12.172], [3.438, 2.665, 13.328], [6.124, 2.473, 9.922], [8.991, 2.382, 6.434], [5.299, 9.043, 7.334], [9.316, 6.219, 5.348], [8.298, 2.614, 14.86], [7.584, 0.37, 11.529], [4.609, 7.704, 7.917], [2.136, 4.9, 11.444], [5.124, 1.729, 11.035], [1.682, 0.166, 10.505], [9.418, 9.768, 7.696], [7.63, 1.202, 12.926], [7.351, 5.084, 9.939], [3.164, 6.168, 11.467], [4.43, 5.072, 9.549], [3.86, 3.095, 8.222], [1.38, 1.75, 6.793], [6.755, 5.609, 5.341], [2.543, 3.609, 12.331], [4.644, 7.593, 9.583], [10.026, 8.776, 5.347], [5.055, 3.831, 6.082], [7.192, 3.765, 12.483], [8.316, 1.196, 10.293], [8.08, 2.36, 7.788], [4.558, 6.293, 10.589], [9.919, 6.153, 11.492], [10.318, 7.602, 12.088], [10.437, 7.407, 7.546], [5.96, 0.303, 11.258], [5.292, 5.45, 6.015], [2.692, 6.386, 6.366], [2.662, 0.865, 9.516], [8.342, 5.941, 8.974], [5.77, 5.997, 11.653], [9.75, 5.91, 9.881], [0.071, 2.704, 6.707], [8.96, 0.892, 5.73], [1.997, 4.316, 9.913], [8.29, 2.7, 13.198], [0.668, 5.257, 11.971], [10.034, 9.088, 11.554], [9.948, 10.167, 6.198], [8.339, 5.241, 7.533], [8.464, 3.611, 5.515], [7.322, 1.671, 9.074], [8.448, 9.519, 11.709], [0.346, 10.052, 12.643], [3.595, 1.84, 10.508], [4.161, 2.634, 6.7], [5.199, 0.071, 7.849], [8.218, 5.172, 5.914], [0.951, 0.298, 6.195], [2.693, 2.35, 6.028], [10.4, 7.28, 5.915], [2.547, 5.174, 7.459], [3.906, 0.121, 8.827], [10.249, 8.888, 9.942], [8.208, 7.57, 8.815], [5.4, 6.366, 7.382], [3.919, 6.022, 5.331], [6.625, 0.3, 8.556], [1.715, 1.569, 8.357], [9.729, 2.87, 12.611], [4.995, 1.237, 6.722], [9.597, 8.398, 8.546], [3.162, 4.442, 8.786], [3.12, 7.67, 7.26], [1.366, 6.71, 5.514], [7.167, 5.127, 11.579], [5.257, 4.656, 18.173], [1.749, 9.779, 23.664], [1.75, 6.282, 23.669], [10.433, 6.353, 20.012], [3.815, 4.572, 19.594], [1.747, 2.779, 23.665], [6.399, 9.74, 18.155], [0.015, 8.31, 17.894], [3.909, 1.087, 19.55], [2.753, 6.284, 19.407], [2.727, 2.82, 19.77], [5.241, 6.305, 20.069], [2.502, 1.032, 17.976], [4.154, 4.532, 21.655], [5.775, 3.038, 16.31], [9.403, 4.537, 21.654], [2.9, 8.03, 23.24], [5.413, 1.039, 18.155], [8.45, 10.055, 15.568], [9.407, 8.029, 21.656], [5.698, 6.288, 16.203], [2.896, 1.03, 23.237], [6.675, 1.032, 21.852], [4.328, 4.578, 16.222], [0.314, 9.78, 22.135], [5.564, 6.281, 22.139], [3.878, 7.955, 19.606], [9.237, 8.012, 19.539], [9.4, 1.036, 21.652], [1.429, 4.532, 21.85], [9.44, 9.784, 23.603], [9.438, 2.784, 23.605], [5.295, 7.935, 18.129], [9.442, 6.281, 23.611], [3.717, 3.464, 14.659], [8.036, 9.841, 19.459], [1.42, 9.844, 18.374], [9.226, 4.621, 19.488], [6.679, 4.533, 21.849], [0.08, 4.518, 18.003], [0.064, 2.738, 19.916], [2.823, 8.452, 17.627], [4.15, 1.031, 21.655], [7.001, 6.281, 23.668], [4.191, 9.782, 23.613], [0.076, 9.755, 20.022], [6.5, 2.862, 18.198], [8.146, 1.032, 23.237], [2.76, 9.761, 19.861], [4.191, 6.279, 23.608], [8.15, 8.03, 23.239], [1.434, 8.031, 21.849], [2.896, 4.529, 23.239], [6.998, 2.783, 23.666], [6.681, 8.03, 21.851], [5.56, 2.782, 22.139], [7.0, 9.78, 23.666], [9.095, 1.1, 19.553], [0.332, 2.642, 16.197], [5.562, 9.78, 22.14], [7.918, 1.35, 17.505], [5.295, 9.738, 19.945], [0.311, 2.782, 22.136], [7.884, 8.011, 17.62], [8.148, 4.532, 23.238], [1.425, 1.031, 21.848], [1.297, 2.787, 18.162], [0.313, 6.282, 22.139], [5.274, 2.798, 19.967], [4.237, 8.007, 16.177], [4.156, 8.037, 21.658], [4.188, 2.781, 23.607], [6.605, 6.273, 18.081], [0.865, 1.818, 11.714], [3.263, 8.976, 14.636], [7.852, 4.587, 17.764], [0.563, 10.039, 15.719], [6.339, 1.097, 15.28], [2.454, 1.338, 13.499], [9.952, 6.642, 15.68], [1.758, 10.054, 14.122], [2.815, 4.104, 17.57], [3.188, 6.276, 15.936], [10.442, 0.87, 18.035], [9.541, 1.165, 16.133], [9.36, 8.388, 16.189], [4.857, 2.262, 12.586], [5.639, 9.588, 16.235], [9.365, 4.483, 15.97], [8.031, 2.824, 19.673], [7.967, 6.358, 19.604], [1.469, 6.32, 17.478]]}, "structure_after_r2SCAN": {"cell_angstrom": [10.5, 10.5, 29.0], "elements": "O Si O Si O O O Si Si Si Si O O O O O O O Si O O O O O O O O Si Si O O O Si Si Si Si O O O O O Si O Si Si O O Si O O O Si Si Si O O Si O O O O O O O O O O Si Si O O Si O O O O Hf O Hf O Hf O O O O O O O Hf O O O O Hf O Hf Hf Hf Hf Hf O O O O O O O O Hf Hf O O O O O O O O Hf Hf O O Hf O Hf O O Hf O Hf O Hf O O Hf O Hf O Hf Hf O Hf O O Sn Ca O O O Ca O O Sn O O O Sn Sn O O Ca O O Ca", "tags": "11100011011101111000110011011101001011001111000111100000000100000100000112211211111112122112122122112222121111211122211212222222211211212212112211111111111111111111", "positions_angstrom": [[8.378, 5.969, 12.169], [3.335, 2.803, 13.216], [6.119, 2.478, 9.909], [8.991, 2.382, 6.434], [5.299, 9.043, 7.334], [9.316, 6.219, 5.348], [8.302, 2.974, 14.536], [7.517, 0.393, 11.493], [4.609, 7.704, 7.917], [2.058, 5.033, 11.359], [5.097, 1.764, 11.031], [1.706, 0.18, 10.515], [9.418, 9.768, 7.696], [7.585, 1.364, 12.786], [7.256, 5.193, 9.901], [3.052, 6.323, 11.379], [4.389, 5.104, 9.588], [3.86, 3.095, 8.222], [1.38, 1.75, 6.793], [6.755, 5.609, 5.341], [2.561, 3.74, 12.148], [4.621, 7.65, 9.559], [10.026, 8.776, 5.347], [5.055, 3.831, 6.082], [7.003, 3.873, 12.329], [8.305, 1.161, 10.252], [8.08, 2.36, 7.788], [4.476, 6.382, 10.575], [9.847, 6.203, 11.513], [10.218, 7.667, 12.082], [10.437, 7.407, 7.546], [5.894, 0.322, 11.244], [5.292, 5.45, 6.015], [2.692, 6.386, 6.366], [2.674, 0.869, 9.515], [8.342, 5.941, 8.974], [5.684, 6.151, 11.644], [9.714, 5.893, 9.906], [0.071, 2.704, 6.707], [8.96, 0.892, 5.73], [1.92, 4.408, 9.839], [8.218, 2.892, 12.907], [0.627, 5.353, 11.988], [9.914, 9.137, 11.528], [9.948, 10.167, 6.198], [8.339, 5.241, 7.533], [8.464, 3.611, 5.515], [7.313, 1.674, 9.063], [8.313, 9.509, 11.691], [0.184, 10.191, 12.52], [3.586, 1.887, 10.469], [4.161, 2.634, 6.7], [5.199, 0.071, 7.849], [8.218, 5.172, 5.914], [0.951, 0.298, 6.195], [2.693, 2.35, 6.028], [10.4, 7.28, 5.915], [2.547, 5.174, 7.459], [3.906, 0.121, 8.827], [10.208, 8.926, 9.936], [8.208, 7.57, 8.815], [5.4, 6.366, 7.382], [3.919, 6.022, 5.331], [6.625, 0.3, 8.556], [1.715, 1.569, 8.357], [9.564, 3.07, 12.138], [4.995, 1.237, 6.722], [9.597, 8.398, 8.546], [3.162, 4.442, 8.786], [3.12, 7.67, 7.26], [1.366, 6.71, 5.514], [7.057, 5.269, 11.524], [5.174, 5.168, 17.745], [1.604, 10.308, 23.212], [1.605, 6.81, 23.217], [10.318, 6.859, 19.57], [3.698, 5.091, 19.15], [1.603, 3.308, 23.213], [6.312, 10.274, 17.726], [-0.06, 8.757, 17.496], [3.79, 1.6, 19.088], [2.648, 6.808, 18.932], [2.605, 3.331, 19.336], [5.118, 6.819, 19.615], [2.401, 1.547, 17.512], [4.01, 5.061, 21.203], [5.824, 3.619, 15.873], [9.259, 5.066, 21.202], [2.755, 8.559, 22.788], [5.291, 1.57, 17.666], [8.467, 10.503, 15.139], [9.263, 8.558, 21.204], [5.667, 6.785, 15.776], [2.752, 1.559, 22.785], [6.53, 1.561, 21.4], [4.268, 5.046, 15.824], [0.169, 10.308, 21.683], [5.42, 6.81, 21.687], [3.767, 8.472, 19.144], [9.136, 8.527, 19.111], [9.256, 1.565, 21.2], [1.284, 5.061, 21.398], [9.296, 10.312, 23.151], [9.294, 3.313, 23.153], [5.237, 8.443, 17.708], [9.297, 6.81, 23.159], [3.582, 3.655, 14.507], [7.922, 10.34, 19.04], [1.327, 10.336, 17.88], [9.149, 5.139, 19.048], [6.534, 5.062, 21.397], [-0.0, 5.034, 17.549], [-0.053, 3.262, 19.461], [2.77, 8.945, 17.134], [4.006, 1.56, 21.203], [6.856, 6.81, 23.216], [4.046, 10.311, 23.161], [-0.038, 10.278, 19.565], [6.42, 3.371, 17.791], [8.001, 1.561, 22.785], [2.652, 10.268, 19.374], [4.046, 6.808, 23.156], [8.006, 8.559, 22.787], [1.289, 8.56, 21.397], [2.752, 5.058, 22.787], [6.853, 3.312, 23.214], [6.536, 8.559, 21.399], [5.416, 3.311, 21.687], [6.855, 10.309, 23.214], [8.993, 1.59, 19.127], [0.241, 3.115, 15.773], [5.417, 10.309, 21.688], [7.798, 1.775, 17.099], [5.178, 10.286, 19.483], [0.167, 3.311, 21.684], [7.812, 8.519, 17.185], [8.004, 5.061, 22.786], [1.281, 1.56, 21.396], [1.203, 3.301, 17.73], [0.169, 6.811, 21.687], [5.152, 3.316, 19.512], [4.241, 8.434, 15.737], [4.011, 8.566, 21.206], [4.043, 3.31, 23.155], [6.528, 6.784, 17.663], [0.778, 1.962, 11.486], [3.306, 9.26, 14.101], [7.786, 5.106, 17.358], [0.586, 10.39, 15.486], [6.162, 1.605, 14.93], [2.269, 1.564, 13.325], [9.931, 7.123, 15.234], [1.697, 10.239, 13.865], [2.741, 4.613, 17.155], [3.15, 6.713, 15.469], [10.342, 1.372, 17.611], [9.448, 1.637, 15.76], [9.306, 8.84, 15.799], [4.79, 2.292, 12.583], [5.564, 10.078, 15.796], [9.271, 4.974, 15.57], [7.93, 3.324, 19.227], [7.858, 6.878, 19.183], [1.404, 6.811, 16.987]]}, "run_times": ["melt and quench of 2 cells with the learned potential PET-MAD, 64 runs (164 atoms): 2,916 to 5,098 s each on 4 vCPUs (AMD EPYC, Intel Xeon).", "r²SCAN relaxation, 128 runs (164 atoms): 119 to 1,020 s each on 16 vCPUs (AMD EPYC, Intel Xeon).", "HSE06 single point, 2 runs (164 atoms): 821 to 843 s each on 16 vCPUs (Intel Xeon)."]}